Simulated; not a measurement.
{"formula": "Y4In3", "space_group": "R-3", "property": "magnetic ground state among collinear orders", "method": {"name": "r²SCAN", "program": "dft", "known_error": "On metals with no moment on V to Ni or in an f shell in our tests, it told rightly whether a magnet has a net moment or is an antiferromagnet in 4 of 7, gave moments to 7 of 18 that have no magnetic order, and made weak magnets' moments several times too large. Its competing phases and elements may have used any of our builds. Put on one zero, their energies agreed within 0.13 meV per atom in nine of ten, but about one magnetic run in fifty ended in another state."}, "notes": ["The moments are spins alone, and a site's is that within a sphere whose radius is about 0.4 of its atom's shortest bond.", "A label such as Y1 counts that element's sites, in the structure's order.", "r²SCAN can give a metal moments that are too large, or that the real one lacks, and can choose the wrong order."], "caution": "Some of these results are doubtful; see the notes after them.", "structure": {"cell": {"a": 14.186, "c": 6.623}, "sites": [["Y", "3a", 0, 0, 0], ["Y", "3b", 0, 0, 0.5], ["Y", "18f", 0.0529, 0.2516, 0.1802], ["In", "18f", 0.049, 0.225, 0.7007]], "relaxed_in": "r²SCAN", "starting_structure": "a calculated one from the Alexandria database"}, "values": {"magnetic_order": "antiferromagnetic", "kind_of_order_is_decided_in_this_method": true, "net_moment_μB_per_formula_unit": 0.0, "site_moments_μB": {"Y1": [0.54, -0.54], "Y3": [0.1, -0.1], "In": [0.04, -0.04]}, "list_of_orders": [{"order": "the ground state's order (spins opposed in all of the Y1–Y1 pairs at 6.60 Å)", "energy_meV_per_magnetic_atom": -33}, {"order": "spins opposed in none of the Y1–Y1 pairs at 6.60 Å and 2/3 of the Y1–Y2 pairs at 8.27 Å (0.2 to 0.6 μB on Y)", "energy_meV_per_magnetic_atom": -27}, {"order": "parallel spins (0.2 to 0.6 μB on Y)", "energy_meV_per_magnetic_atom": 0}]}, "ground_state": {"method": "r²SCAN", "program": "dft", "energy_above_hull_meV_per_atom": 55}, "notes_on_the_results": {"notes": ["By their coarse meshes of k-points, the list's energies can be several meV off.", "Spins are opposed in all of the Y1–Y1 pairs at 6.62 Å and in all at 8.48 Å. The spins form alternating (001) layers, 2.2 Å apart.", "This is the lowest state found from eight collinear starts. The list's distances and energies, per magnetic atom, are from rougher runs with fewer k-points, on the structure relaxed from parallel spins. With the two compared states relaxed and with the full k-points, this state lies 42 meV per magnetic atom below parallel spins. The list leaves out further states, from −3.2 up. The atoms that count as magnetic here are 1/8 of the Y."]}}